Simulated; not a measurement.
{"formula": "CuC3N7H4", "space_group": "P-1", "property": "effective masses", "method": {"name": "r²SCAN+rVV10 without spin–orbit coupling or phonons, as the bare bands' conductivity masses, averaged over each edge's carriers at 300 K", "program": "The DFT code and BoltzTraP2 26.3.1", "known_error": "We have no test on magnets or on bands as narrow as its electrons' and holes', whose masses depend strongly on the functional, and whose real carriers often hop as small polarons."}, "notes": ["A carrier's mass is the harmonic mean over directions.", "The distance to the next band is the least at one k-point, among the states within 0.1 eV of the edge.", "The moments are held in their order, which a real crystal may have lost at 300 K. Another order, even of nearly the same energy, can halve or double a heavy mass.", "Values are capped at 50 mₑ. A heavier mass is only rough, and the interpolation's noise can make it far too light.", "The remaining notes are on the crystal's structure and ground state.", "r²SCAN makes azides too stable beside N₂. So an azide can seem stable though the real one would release energy by giving off N₂.", "Without a U, the gap in r²SCAN+rVV10 of a compound with moments on an open d shell can be several times too narrow.", "r²SCAN+rVV10 can choose the wrong magnetic order, or give one to a crystal that really has none."], "caution": "Some of these results are doubtful; see the notes after them.", "structure": {"cell": {"a": 5.827, "b": 7.331, "c": 8.169, "alpha": 75.57, "beta": 74.93, "gamma": 82.43}, "sites": [["Cu", "2i", 0.2279, 0.4698, 0.0796], ["C", "2i", 0.1117, 0.4134, 0.6244], ["C", "2i", 0.2019, 0.3875, 0.4557], ["C", "2i", 0.4213, 0.2654, 0.4072], ["N", "2i", 0.0002, 0.312, 0.0514], ["N", "2i", 0.0552, 0.8399, 0.8574], ["N", "2i", 0.0852, 0.4767, 0.3328], ["N", "2i", 0.1142, 0.984, 0.7739], ["N", "2i", 0.4071, 0.9014, 0.1969], ["N", "2i", 0.4399, 0.7786, 0.1285], ["N", "2i", 0.4732, 0.6484, 0.0569], ["H", "2i", 0.1965, 0.3405, 0.7283], ["H", "2i", 0.3861, 0.1592, 0.3455], ["H", "2i", 0.489, 0.194, 0.5208], ["H", "2i", 0.4415, 0.6497, 0.6881]], "relaxed_in": "r²SCAN+rVV10", "starting_structure": "a measured one from the Crystallography Open Database"}, "values": {"electron_mass_mₑ": 10, "electron_masses_by_direction_mₑ": {"at 5° from [110]": 4.6, "at 18° from [1−10]": 13, "normal to the ab plane": "over 50"}, "electron_mass_within_layers_mₑ": 14, "electron_density_of_states_mass_mₑ": 12, "effective_density_of_conduction_states_at_300_K_per_cm3": 1e+21, "distance_to_the_next_conduction_band_of_its_spin_eV": 0.0, "hole_mass_mₑ": 3.5, "hole_masses_by_direction_mₑ": {"at 17° from b": 1.6, "at 21° from the normal to the bc plane": 4.8, "normal to the ab plane": "over 50"}, "hole_mass_within_layers_mₑ": 6.2, "hole_density_of_states_mass_mₑ": 4.5, "effective_density_of_valence_states_at_300_K_per_cm3": 2.4e+20, "distance_to_the_next_valence_band_of_its_spin_eV": 0.03}, "ground_state": {"method": "r²SCAN+rVV10", "program": "dft", "energy_above_hull_meV_per_atom": 400, "magnetic_order": "antiferromagnetic"}, "notes_on_the_results": {"notes": ["Electrons: 4.60 mₑ at 5° from [110], 13.3 at 18° from [1−10] and 420 normal to the ab plane, with a harmonic mean of 10.2. Within the layers the mass runs from 7.60 mₑ at 8° from a to 120 at 15° from the normal to the ab plane, with a harmonic mean of 14.3, or 13.2 with the heavier counted as 50. Their density-of-states mass, with all bands and valleys, is 12.0 mₑ. At the edge's own wavevector, the next band of its spin lies 0.15 eV higher. Among the states within 0.1 eV of the edge, that vertical distance falls to zero.", "Holes: 1.57 mₑ at 17° from b, 4.75 at 21° from the normal to the bc plane and 100 normal to the ab plane, with a harmonic mean of 3.50. Within the layers the mass runs from 3.49 mₑ at 8° from a to 29.3 at 15° from the normal to the ab plane, with a harmonic mean of 6.24. Their density-of-states mass, with all bands and valleys, is 4.52 mₑ. At the edge's own wavevector, the next band of its spin lies 0.13 eV lower. Among the states within 0.1 eV of the edge, that vertical distance falls to about 0.03 eV.", "The gap of these bands, 0.92 eV, is well under HSE06's, 2.49, but HSE06 can overstate the gaps of such compounds, so either may be the nearer.", "The magnetic cell is twice as large as the crystal's primitive cell. That folds the bands, so the next band can be the same one, brought from another wavevector.", "The remaining notes are on the crystal's structure and ground state.", "Its volume ends 5% smaller than in the measured structure from which it began. The calculation leaves out thermal and zero-point expansion."]}, "run_times": {"this_property": ["r²SCAN+rVV10 single point with band energies, 6 runs (60 atoms, 72 k-points, spin-polarised): from 39 s (bands at 1 k-point) to 4.1 min (bands at 320 k-points) on 16 vCPUs (AMD EPYC), summing to 15 min.", "BoltzTraP2, band interpolation and Boltzmann transport (60 atoms, 14 bands, 499 irreducible k-points): 6 s on 4 vCPUs (AMD EPYC).", "Together these used 3.9 vCPU-hours."]}}